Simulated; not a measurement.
{"formula": "CaNbO3", "space_group": "Pnma", "property": "lattice thermal conductivity", "of": {"temperature_K": 600}, "method": {"name": "the phonons' Boltzmann equation with three-phonon, four-phonon and isotope scattering but none by electrons, and wave-like tunnelling between branches, on forces from r²SCAN", "program": "The DFT code, phono3py 4.13 and FourPhonon 1.3, with our own scripts for the force constants", "known_error": "In our test on six metals, against the lattice's part in published calculations that have the electrons' scattering, three came within 15% and three were about 2 to 4 times too high, and four carbides and nitrides that we checked for their high values were 4 to 9 times too high."}, "notes": ["The crystal is taken as perfectly ordered, and any mixing of its elements on one kind of site, as in a solid solution, would usually lower the conductivity, and greatly if their masses differ widely.", "The conductivity is a mean over directions, for the perfect lattice as it is at 0 K, whether or not that survives to this temperature.", "The force constants were fitted to the forces in 70 randomly displaced supercells, without the long-range forces of Born charges, which need a gap.", "In r²SCAN the crystal has no gap, or one of under 0.1 eV. Heat that electrons carry, which is most of a good metal's, is left out, and so is their scattering of phonons. In our test, InAs, InSb and black phosphorus, whose calculated gaps are under 0.1 eV, came within 13% of their measured conductivities. Cu, TiC and θ-TaN came within 15% of the lattice's part in published calculations that have that scattering, but W was 4 times as high. Al was about 2 to 3.5 times as high as published even without it.", "The strongest bonds set the cubic forces' share, which says little of a loosely held atom.", "The carriers' medians are weighted by the heat that each mode carries, and that of the free path needn't be the product of the other two. These medians follow whichever modes still carry the heat, so more scattering can raise them.", "Branches are counted from the lowest at each wavevector.", "The phonons' mesh has 315 wavevectors, and a listed mode's share of the heat is that of all its equivalent wavevectors together. The modes nearest Γ also stand for the longer waves that the mesh misses, so their shares, and those of the lowest frequencies, depend on the mesh.", "Tunnelling between branches is in the conductivity, and is left out of the shares of the heat and of the medians. Tunnelling isn't calculated again for any figure in grains, with one isotope or without four-phonon scattering.", "The grains' walls are taken to scatter every phonon.", "The heat capacity and the diffusivity too are the vibrations' alone.", "The supercells' electrons are smeared by 0.2 eV, which weakens any anomaly that comes from the Fermi surface.", "Wavevectors q are in the reciprocal axes of the conventional cell."], "caution": "Some of these results are doubtful; see the notes after them.", "structure": {"cell": {"a": 5.654, "b": 7.871, "c": 5.494}, "sites": [["Ca", "4c", 0.0516, 0.25, 0.4904], ["Nb", "4a", 0, 0, 0], ["O", "4c", 0.4748, 0.25, 0.5842], ["O", "8d", 0.2043, 0.5445, 0.6999]], "relaxed_in": "r²SCAN", "starting_structure": "a calculated one from the Materials Project"}, "values": {"conductivity_W_per_m_K": 3.0, "conductivity_by_axis_W_per_m_K": {"a": 3.0, "b": 3.1, "c": 3.1}, "isotopically_pure_conductivity_W_per_m_K": 3.1, "conductivity_in_100_nm_grains_W_per_m_K": 2.7, "lattice_thermal_diffusivity_mm2_per_s": 0.96, "isochoric_heat_capacity_MJ_per_m3_K": 3.19, "heat_carriers": {"median_free_path_nm": 8.8, "median_speed_km_per_s": 3.5, "median_lifetime_ps": 2.4, "percent_of_heat_capacity_that_carries_half_the_heat": 0.95}, "frequency_below_which_heat_is_carried_cm-1": {"50%": 89, "90%": 317}, "percent_of_heat_by_frequency_cm-1": {"0 to 50": 21, "50 to 100": 37, "100 to 150": 15, "150 to 200": 8, "200 to 250": 5, "250 to 300": 3, "300 to 350": 2, "350 to 400": 3, "400 to 450": 2, "over 450": 3}, "percent_of_heat_by_branch": {"1": 24, "2": 21, "3": 22, "4": 3, "5": 1, "6": 0, "7 to 60": 28}, "modes_that_carry_the_most_heat": [{"branch": 3, "at": "q = (0, 0, 1/9)", "equivalent_wavevectors": 2, "frequency_cm-1": 50, "speed_km_per_s": 7.3, "lifetime_ps": 11, "percent_of_heat": 3.8}, {"branch": 3, "at": "q = (1/7, 1/5, 1/9)", "equivalent_wavevectors": 8, "frequency_cm-1": 103, "speed_km_per_s": 6.8, "lifetime_ps": 2.2, "percent_of_heat": 2.6}, {"branch": 3, "at": "q = (1/7, 1/5, 0)", "equivalent_wavevectors": 4, "frequency_cm-1": 90, "speed_km_per_s": 7.2, "lifetime_ps": 3.1, "percent_of_heat": 2.5}, {"branch": 3, "at": "q = (0, 1/5, 1/9)", "equivalent_wavevectors": 4, "frequency_cm-1": 80, "speed_km_per_s": 7.0, "lifetime_ps": 3.2, "percent_of_heat": 2.3}, {"branch": 3, "at": "q = (1/7, 0, 1/9)", "equivalent_wavevectors": 4, "frequency_cm-1": 85, "speed_km_per_s": 7.2, "lifetime_ps": 2.9, "percent_of_heat": 2.1}, {"branch": 3, "at": "q = (1/7, 0, 0)", "equivalent_wavevectors": 2, "frequency_cm-1": 63, "speed_km_per_s": 7.2, "lifetime_ps": 4.2, "percent_of_heat": 2.0}, {"branch": 1, "at": "q = (1/7, 1/5, 1/9)", "equivalent_wavevectors": 8, "frequency_cm-1": 48, "speed_km_per_s": 3.6, "lifetime_ps": 5.7, "percent_of_heat": 1.9}, {"branch": 2, "at": "q = (0, 1/5, 0)", "equivalent_wavevectors": 2, "frequency_cm-1": 32, "speed_km_per_s": 3.8, "lifetime_ps": 14, "percent_of_heat": 1.9}], "heat_capacity_weighted_anharmonic_linewidth_percent_of_frequency": 4.9, "cubic_forces_at_classical_thermal_displacements_percent_of_harmonic": 22, "four_phonon_percent_of_heat_carrying_phonons_scattering": 14, "tunnelling_percent_of_conductivity": 22}, "ground_state": {"method": "r²SCAN", "program": "dft", "energy_above_hull_meV_per_atom": 62, "magnetic_order": "none"}, "notes_on_the_results": {"notes": ["The conductivity would be 14% higher without four-phonon scattering, and unchanged in the relaxation-time approximation.", "Our own correction for the longest sound waves, which phono3py's mesh samples poorly, gives 11% of the conductivity.", "At 600 K its phonons are strongly damped. Heat then also shifts their frequencies, which is left out, and can change the value by a third or more.", "A separate calculation of its harmonic spectrum, by frozen waves, found no imaginary mode at its own wavevectors."]}, "run_times": {"this_property": ["Drawing of randomly displaced supercells: 2 s on 4 vCPUs (AMD EPYC).", "r²SCAN single point, 74 runs: from 29 s (60 atoms, 30 k-points) to 3.9 min (100 atoms, 36 k-points) on 16 vCPUs, summing to 2.1 h.", "phono3py and FourPhonon, phonon Boltzmann transport with three-phonon scattering and randomly sampled four-phonon processes, after a fit of force constants to given forces (20 atoms, 315 three-phonon q-points): 4.8 min on 16 vCPUs (Intel Xeon).", "Together these used 35 vCPU-hours."]}}